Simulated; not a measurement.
{"formula": "CsLi2BaBr5", "space_group": "P4/mmm", "property": "effective masses", "method": {"name": "r²SCAN+rVV10 without spin–orbit coupling or phonons, as the bare bands' conductivity masses, averaged over each edge's carriers at 300 K", "program": "The DFT code and BoltzTraP2 26.3.1", "known_error": "In our tests against HSE06 with spin–orbit coupling, r²SCAN's mean masses were 8% off for the electrons of 12 semiconductors and 13% off for the holes of nine, which were mostly too light."}, "notes": ["A carrier's mass is the harmonic mean over directions.", "The distance to the next band is the least at one k-point, among the states within 0.1 eV of the edge.", "The remaining notes are on the crystal's structure and ground state.", "The gap of a halide in r²SCAN+rVV10 is typically 25 to 35% too narrow, by our tests."], "structure": {"cell": {"a": 5.279, "c": 9.999}, "sites": [["Cs", "1a", 0, 0, 0], ["Li", "2h", 0.5, 0.5, 0.2462], ["Ba", "1b", 0, 0, 0.5], ["Br", "1c", 0.5, 0.5, 0], ["Br", "4i", 0, 0.5, 0.3021]], "relaxed_in": "r²SCAN+rVV10", "starting_structure": "a calculated one from the Alexandria database"}, "values": {"electron_mass_mₑ": 0.71, "electron_masses_by_direction_mₑ": {"in the ab plane": 0.69, "along c": 0.75}, "electron_density_of_states_mass_mₑ": 0.79, "effective_density_of_conduction_states_at_300_K_per_cm3": 1.8e+19, "conduction_bottom_at": "Γ", "distance_to_the_next_conduction_band_eV": 0.51, "hole_mass_mₑ": 1.7, "hole_masses_by_direction_mₑ": {"in the ab plane": 1.2, "along c": 14}, "hole_density_of_states_mass_mₑ": 5.3, "effective_density_of_valence_states_at_300_K_per_cm3": 3.1e+20, "valence_top_at": "M", "distance_to_the_next_valence_band_eV": 0.0}, "ground_state": {"method": "r²SCAN+rVV10", "program": "dft", "energy_above_hull_meV_per_atom": 8, "magnetic_order": "none"}, "run_times": {"this_property": ["r²SCAN+rVV10 single point with band energies, 2 runs (9 atoms, 36 k-points): 5 s (bands at 1 k-point) and 13 s (bands at 30 k-points) on 4 vCPUs (Intel Xeon).", "r²SCAN+rVV10 single point with band energies, 5 runs (9 atoms, 36 k-points): from 8 s (bands at 202 k-points) to 17 s (bands at 166 k-points) on 16 vCPUs (Intel Xeon), summing to 55 s.", "BoltzTraP2, band interpolation and Boltzmann transport (9 atoms, 9 bands, 609 irreducible k-points): 11 s on 4 vCPUs (AMD EPYC).", "Together these used 17 vCPU-minutes."]}}